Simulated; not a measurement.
{"formula": "Sr2ZnS3", "space_group": "Pnma", "property": "point defect", "of": {"defect": "S vacancy", "site": ["S", "4c", 0.3737, 0.25, 0.5719]}, "method": {"name": "DD-RSH-CAM supercell at one k-point, with the atoms held where r²SCAN left them after a search in PBEsol, and corrected for its size", "program": "VASP 6.6.1, with our DFT code for the band gap and the permittivities, and pydefect 0.10.1 for the correction", "known_error": "Seven anion vacancies' levels were 0.2 eV from measured ones on average."}, "notes": ["The remaining notes are on the crystal's structure and ground state.", "The gap in r²SCAN is typically 20 to 30% too narrow, by our tests."], "caution": "Some of these results are doubtful; see the notes after them.", "structure": {"cell": {"a": 8.481, "b": 4.072, "c": 16.438}, "sites": [["Sr", "4c", 0.0804, 0.25, 0.2149], ["Sr", "4c", 0.2424, 0.25, 0.9579], ["Zn", "4c", 0.128, 0.25, 0.6338], ["S", "4c", 0.0061, 0.25, 0.4006], ["S", "4c", 0.1812, 0.25, 0.7737], ["S", "4c", 0.3737, 0.25, 0.5719]], "relaxed_in": "r²SCAN", "starting_structure": "a calculated one from the Materials Project"}, "values": {"host_band_gap_eV": 4.07, "stable_charges": [2, 1, 0], "further_charges_may_be_stable": true, "transition_levels": [{"charges": "+2/+1", "above_valence_band_eV": 2.22, "below_conduction_band_eV": 1.85}, {"charges": "+1/0", "above_valence_band_eV": 2.39, "below_conduction_band_eV": 1.68}]}, "ground_state": {"method": "r²SCAN", "program": "our DFT code", "energy_above_hull_meV_per_atom": 36, "magnetic_order": "none"}, "notes_on_the_results": {"notes": ["Charges from +2 to 0 were calculated, in a supercell of 96 atoms whose images lie 11.8 Å apart. There, at one mean-value k-point, away from Γ, VASP relaxed seven defect structures with PBEsol, and then, with r²SCAN, the best at each charge that the defect held. A relaxation stops, often at its first step in the second functional, once it is predicted to gain under 4 meV more in the first or 8 meV in the second, and that gain is counted. One that runs out of steps may have up to 50 meV left. The size correction (after Kumagai and Oba) uses a static permittivity of 11.5 to 12.2 by axis. Of three sites it is on the one that is lowest at a charge of +2, by 0.06 and 0.26 eV in PBEsol. Its other charges were started only there, and on another site its levels may differ.", "VASP then ran DD-RSH-CAM on three of the defect's structures and on the perfect cell, with the atoms held. Those are the states that were stable in r²SCAN or might become so, and the hybrid hasn't tested any other charge. The valence-band top is the perfect cell's highest level, moved by r²SCAN's step from its k-point to the true top, and the gap of 4.1 eV is DD-RSH-CAM's by our DFT code. DD-RSH-CAM's share of exact exchange falls from 100% at short range to 21% at long range, which is the inverse of the crystal's electronic permittivity, and is half way between at 0.4 Å.", "As the Fermi level rises through the gap, the defect's charge goes from +2 to +1, then 0. (+2/+1) lies 2.22 eV above the valence-band top and 1.85 eV below the conduction-band bottom. (+1/0) lies 2.39 eV above the valence-band top and 1.68 eV below the conduction-band bottom. No negative state was found to be stable in the gap.", "Counting from the valence-band top, the study from r²SCAN's energies, in HSE06's gap of 3.4 eV, has (+2/+1) at 1.76 eV; (+1/0) at 1.86 eV. That puts (+2/+1) 1.61 eV and (+1/0) 1.52 eV below HSE06's conduction-band bottom.", "At a charge of +2, its nearest Zn (at first 2.32 Å away) moves about 0.6 Å outwards. At a charge of +1, with one unpaired electron and 40% of the atoms' spin on one Zn, its nearest Zn (at first 2.32 Å away) moves about 0.15 Å inwards. At a charge of 0, its nearest Zn (at first 2.32 Å away) moves about 0.65 Å inwards.", "No run was made at a negative charge, since the search stops where PBEsol shows no level of the defect's own for more electrons, so such a state isn't ruled out.", "The study in r²SCAN has these doubts, which the hybrid hasn't tested. With the Fermi level at the conduction-band bottom, Zn on S's site and a distant vacancy of Zn together cost 1.4 eV less, so there this vacancy may turn into such a pair.", "The charge +1 is stable by only 0.08 eV, which is within this method's error, so it may not be stable at all."]}, "run_times": {"this_property": ["Our DFT code, r²SCAN DFPT permittivity and Born charges with their ground state (24 atoms, 30 k-points, further k-points of its own for the field's response): 67 s on 16 vCPUs (AMD EPYC).", "Our DFT code, RPA@r²SCAN dielectric matrix at one q-point with its ground state (24 atoms, 2 k-points, 2,368 empty bands, 100 eV screening cutoff): 2.5 min on 16 vCPUs (AMD EPYC).", "Our DFT code, DD-RSH-CAM single point (24 atoms, 24 k-points): 1.7 min on 32 vCPUs (AMD EPYC).", "Our DFT code, r²SCAN single point (24 atoms, 16 k-points): 11 s on 4 vCPUs (AMD EPYC 9R45).", "Our DFT code, HSE06 single point (24 atoms, 24 k-points): 1.8 min on 32 vCPUs (AMD EPYC).", "Our DFT code, r²SCAN single point with band energies (24 atoms, 32 k-points, bands at 4 k-points): 33 s on 4 vCPUs (AMD EPYC).", "Our DFT code, r²SCAN DFPT Γ-point phonons, permittivity and Born charges with their ground state (24 atoms, 30 k-points, further k-points of its own for the field's response): 2.3 min on 16 vCPUs (AMD EPYC).", "pydefect, finite-size charge corrections, 10 runs: 2 to 3 s each on 4 vCPUs, summing to 25 s.", "Its runs, timed or not, include those on the perfect crystal, and the semilocal search for the defect's structures."]}}